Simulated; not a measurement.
{"material": "amorphous SiO₂/largely crystalline HfO₂ with an oxide layer of 75% Tc and 25% Nb", "family": "dipole layers between amorphous silica and largely crystalline hafnia", "design": {"dopant": "Nb", "codopant": "Tc", "share": 75}, "added_cations_1e14_per_cm2": {"Nb": 1.81, "Tc": 5.44}, "method": "Learned potentials made this structure. NEP89 quenched the two films, and PET-MAD relaxed them, and then, with every mass set to 25 u, melted the middle of the stack at 5000 K, held it at 3200 K for 4.5 ps, cooled it to 1400 K in 9 ps and then to 100 K, and relaxed it. r²SCAN at 500 eV (PAW, Γ point, dipole correction) then relaxed it for up to 12 steps, towards 0.12 eV/Å. Atoms tagged 0 stayed where the potentials put them, and those tagged 2 moved as one body. The undoped stacks' and crystalline oxides' values were calculated beforehand in the DFT code, with the same PAW files. A threshold shift is the vacuum step of a blank, which is the same stack with a layer of HfO₂, less this stack's. In trials with Tc alone, no chain of bonds joined the silica to the hafnia in 8 of 11 cells. The shift of such a cell is that of two separate faces with the oxide between them, and not of a bonded gate stack.", "check_against_measurements": "This method missed its check: for six elements, differences between mean shifts were 0.32 V off, where 0.25 was allowed and predicting no change gives 0.44. That supports a large change's direction, and not its size. The other quantities are unchecked. No measured shift was compared for Nb. No measured shift was compared for Tc.", "limits": "There is no silicon channel, gate metal or fixed charge, and the layer was put at the interface by hand. The potentials have no explicit long-range electrostatics. PET-MAD's energies favour large dipoles more than r²SCAN's do, so it probably exaggerates differences between layers. The slab's free faces can set its gap. The melt's height is fixed by an assumed volume for each oxide, which the added thickness mostly repeats.", "note": "This is one small glass. Its step scatters from glass to glass by 0.6 to 1.2 V, depending on the layer, so only the mean of many is a prediction. A state's shares are as the DFT code divides it among the atoms, and another division would give other shares.", "zero_of_the_shifts": "The blank only adds HfO₂ to HfO₂, which should shift nothing, yet its vacuum step lies 0.26 ± 0.05 V from that of the stack with no layer, for an unknown cause. So the zero of these shifts is unsure by about that much, and those from the blank were mostly more negative than the measured ones.", "r2SCAN": {"vacuum_step_hafnia_less_silica_eV": -0.435, "slab_gap_eV": 0.866, "highest_filled_state_shares": {"Si": 0.0, "O": 0.95, "Hf": 0.05, "Nb": 0.0, "Tc": 0.0}, "lowest_empty_state_shares": {"Si": 0.01, "O": 0.46, "Hf": 0.0, "Nb": 0.02, "Tc": 0.51}, "threshold_shift_V": -1.967, "largest_force_left_eV_per_angstrom": 1.205, "dopants": {"Nb": {"effective_coordination_number": 4.54, "oxygen_bond_angstrom": 1.91, "share_of_its_oxygens_on_Si": 0.1, "share_of_its_oxygens_on_Hf": 0.8}, "Tc": {"effective_coordination_number": 4.08, "oxygen_bond_angstrom": 1.731, "share_of_its_oxygens_on_Si": 0.19, "share_of_its_oxygens_on_Hf": 0.31}}, "Si_O_Si_bridges": 43, "oxygens_on_one_Si": 10, "O_O_bonds": 0}, "structure_from_the_learned_potentials": {"cell_angstrom": [10.5, 10.5, 32.0], "elements": "Si O O O O O Si Si Si O O Si O O O O Si O Si O O Si Si O O O Si O O Si O O Si Si O Si O Si O O Si Si Si O O O O O Si O O O O O O O O O Si O O O Si O Si O Si O O O Si O Hf Hf Hf O O O O O O O O O O O O Hf Hf Hf O O Hf Hf Hf O Hf Hf O Hf Hf O O O O O Hf O O O Hf Hf O Hf O O O Hf O Hf O O O O O O O O Hf O O O O O O Hf Hf Hf O Hf O O O O Nb O O O O O O O Tc O O O O Tc Tc O O Tc Tc O O O Tc O O O O O O O Nb O O O", "tags": "1110001011101001010110000001010001111000110010010101001010110110100101012222112221122111111211222121212111221111211122122111122222122121222111221111111111111111111111111111111111", "positions_angstrom": [[9.288, 5.8, 11.598], [8.977, 5.503, 10.035], [4.854, 8.297, 12.374], [1.648, 9.165, 5.776], [3.771, 7.743, 5.398], [7.476, 1.032, 6.039], [3.485, 5.017, 13.039], [8.667, 5.42, 8.452], [6.375, 5.112, 11.839], [0.581, 5.944, 15.136], [6.403, 3.77, 10.932], [5.131, 8.196, 6.185], [10.353, 10.055, 12.679], [7.151, 5.95, 8.332], [3.136, 3.356, 7.341], [6.044, 6.421, 10.948], [9.757, 3.975, 6.429], [7.901, 5.36, 12.404], [4.71, 3.02, 7.313], [4.203, 10.441, 10.008], [1.606, 4.059, 9.731], [0.182, 9.459, 6.392], [2.316, 7.725, 6.094], [6.136, 0.165, 8.061], [9.752, 8.157, 6.054], [8.655, 4.036, 7.618], [6.038, 0.501, 6.501], [2.187, 0.317, 11.645], [9.465, 2.635, 5.624], [1.203, 3.786, 11.335], [4.958, 1.707, 6.375], [1.26, 6.576, 5.675], [10.224, 6.617, 6.239], [3.716, 0.689, 11.375], [2.657, 9.692, 17.023], [5.569, 2.523, 10.373], [6.036, 1.376, 16.797], [5.891, 5.716, 7.343], [1.317, 1.88, 8.643], [0.708, 3.971, 7.147], [5.799, 10.378, 9.602], [6.017, 5.958, 20.688], [0.189, 0.71, 8.801], [9.818, 6.382, 7.811], [6.161, 0.57, 19.287], [0.458, 9.828, 7.968], [9.933, 0.17, 5.676], [6.455, 1.146, 10.412], [9.016, 1.282, 6.392], [0.586, 2.302, 11.75], [6.062, 6.858, 6.169], [10.375, 0.306, 10.298], [9.345, 1.273, 8.013], [4.539, 5.926, 8.235], [3.848, 7.616, 10.086], [2.402, 7.455, 7.704], [9.663, 7.358, 12.025], [9.585, 5.311, 5.501], [0.604, 0.651, 11.695], [2.584, 4.011, 12.159], [4.741, 8.423, 7.756], [9.146, 8.305, 14.424], [10.164, 8.474, 13.146], [5.104, 2.772, 8.857], [5.261, 7.818, 10.886], [5.697, 9.625, 5.678], [1.774, 3.389, 8.212], [0.094, 4.861, 11.879], [5.662, 4.224, 6.743], [4.178, 2.235, 11.184], [3.788, 7.325, 8.511], [6.248, 8.923, 10.182], [4.456, 4.502, 26.162], [7.956, 9.754, 26.181], [6.206, 1.837, 25.066], [7.956, 0.722, 24.788], [9.269, 10.28, 19.292], [8.69, 4.55, 19.415], [6.207, 8.46, 26.55], [4.457, 3.249, 24.578], [7.959, 8.503, 24.595], [6.193, 7.58, 23.048], [1.12, 4.878, 20.125], [6.204, 5.649, 26.595], [6.202, 0.403, 26.602], [2.784, 4.395, 22.292], [5.985, 1.986, 22.949], [8.248, 4.256, 21.281], [6.379, 0.842, 21.404], [4.331, 8.21, 22.427], [6.068, 3.501, 18.37], [4.456, 0.721, 24.78], [4.425, 3.326, 22.388], [4.857, 2.094, 18.703], [4.455, 9.756, 26.177], [0.955, 0.723, 24.781], [0.956, 4.503, 26.168], [7.922, 8.163, 22.261], [4.458, 8.501, 24.594], [2.829, 8.549, 18.917], [7.954, 4.501, 26.166], [3.463, 3.789, 19.092], [2.706, 0.406, 26.598], [7.609, 8.491, 20.183], [0.762, 8.721, 18.367], [8.006, 2.226, 20.903], [2.707, 7.092, 25.075], [9.702, 3.21, 26.541], [8.128, 10.26, 22.019], [10.178, 7.736, 20.572], [1.038, 3.468, 22.469], [1.107, 8.253, 22.365], [9.709, 8.462, 26.551], [6.499, 9.181, 18.716], [2.774, 9.738, 22.601], [2.844, 6.515, 12.817], [7.956, 5.977, 24.782], [9.705, 1.84, 25.07], [2.638, 7.161, 23.035], [9.707, 7.093, 25.076], [2.708, 5.65, 26.596], [2.616, 6.484, 18.368], [9.955, 1.935, 22.972], [1.234, 4.222, 17.48], [2.774, 1.919, 22.84], [2.707, 3.21, 26.533], [0.951, 3.25, 24.584], [9.707, 0.405, 26.602], [2.706, 1.839, 25.064], [7.955, 3.25, 24.581], [9.925, 4.546, 22.164], [9.706, 5.65, 26.596], [0.957, 5.974, 24.782], [8.548, 0.766, 15.683], [0.956, 8.5, 24.594], [7.426, 4.865, 17.977], [0.956, 9.756, 26.177], [6.206, 7.092, 25.074], [6.204, 3.208, 26.535], [9.592, 1.017, 21.329], [6.299, 6.068, 19.096], [4.525, 1.979, 20.782], [4.457, 5.975, 24.777], [2.706, 8.462, 26.548], [7.662, 7.769, 15.545], [3.42, 1.89, 17.238], [4.547, 0.268, 12.705], [2.918, 0.058, 19.692], [0.605, 10.108, 21.517], [7.106, 9.011, 16.802], [2.034, 0.934, 14.929], [7.52, 6.204, 21.41], [5.47, 9.491, 13.667], [0.689, 1.127, 17.311], [5.343, 9.715, 21.601], [3.008, 4.966, 14.608], [5.099, 4.911, 12.852], [9.72, 8.591, 19.15], [2.174, 0.8, 16.6], [7.004, 10.146, 13.591], [0.989, 2.04, 20.908], [2.117, 4.846, 18.763], [7.364, 1.953, 15.826], [6.256, 7.773, 14.39], [4.738, 6.816, 21.048], [8.08, 3.361, 16.595], [1.998, 6.634, 14.557], [5.89, 4.412, 21.326], [6.8, 2.383, 14.296], [9.719, 7.547, 22.941], [1.147, 8.078, 13.692], [8.89, 7.619, 18.025], [4.741, 8.506, 18.608], [7.593, 6.106, 16.306], [2.342, 0.604, 21.375], [2.302, 8.056, 20.699], [2.85, 7.432, 15.75], [4.725, 9.761, 15.136]]}, "structure_after_r2SCAN": {"cell_angstrom": [10.5, 10.5, 32.0], "elements": "Si O O O O O Si Si Si O O Si O O O O Si O Si O O Si Si O O O Si O O Si O O Si Si O Si O Si O O Si Si Si O O O O O Si O O O O O O O O O Si O O O Si O Si O Si O O O Si O Hf Hf Hf O O O O O O O O O O O O Hf Hf Hf O O Hf Hf Hf O Hf Hf O Hf Hf O O O O O Hf O O O Hf Hf O Hf O O O Hf O Hf O O O O O O O O Hf O O O O O O Hf Hf Hf O Hf O O O O Nb O O O O O O O Tc O O O O Tc Tc O O Tc Tc O O O Tc O O O O O O O Nb O O O", "tags": "1110001011101001010110000001010001111000110010010101001010110110100101012222112221122111111211222121212111221111211122122111122222122121222111221111111111111111111111111111111111", "positions_angstrom": [[9.358, 5.853, 11.572], [9.025, 5.516, 10.023], [5.158, 8.236, 12.433], [1.648, 9.165, 5.776], [3.771, 7.743, 5.398], [7.476, 1.032, 6.039], [3.592, 5.043, 12.912], [8.667, 5.42, 8.452], [6.478, 5.119, 11.754], [1.054, 6.452, 15.37], [6.54, 3.781, 10.837], [5.131, 8.196, 6.185], [10.48, 10.135, 12.648], [7.151, 5.95, 8.332], [3.136, 3.356, 7.341], [6.112, 6.408, 10.86], [9.757, 3.975, 6.429], [7.978, 5.406, 12.364], [4.71, 3.02, 7.313], [4.25, 10.489, 9.991], [1.651, 4.079, 9.722], [0.182, 9.459, 6.392], [2.316, 7.725, 6.094], [6.136, 0.165, 8.061], [9.752, 8.157, 6.054], [8.655, 4.036, 7.618], [6.038, 0.501, 6.501], [2.256, 0.444, 11.597], [9.465, 2.635, 5.624], [1.25, 3.83, 11.324], [4.958, 1.707, 6.375], [1.26, 6.576, 5.675], [10.224, 6.617, 6.239], [3.809, 0.722, 11.378], [3.226, 10.203, 16.661], [5.665, 2.529, 10.344], [6.332, 1.768, 16.497], [5.891, 5.716, 7.343], [1.317, 1.88, 8.643], [0.708, 3.971, 7.147], [5.838, 10.382, 9.597], [6.728, 6.31, 20.482], [0.189, 0.71, 8.801], [9.818, 6.382, 7.811], [6.742, 1.094, 19.045], [0.458, 9.828, 7.968], [9.933, 0.17, 5.676], [6.538, 1.147, 10.371], [9.016, 1.282, 6.392], [0.582, 2.375, 11.728], [6.062, 6.858, 6.169], [10.408, 0.338, 10.303], [9.345, 1.273, 8.013], [4.539, 5.926, 8.235], [3.909, 7.634, 10.09], [2.402, 7.455, 7.704], [9.736, 7.42, 11.991], [9.585, 5.311, 5.501], [0.677, 0.739, 11.66], [2.634, 3.977, 12.165], [4.741, 8.423, 7.756], [9.509, 8.473, 14.427], [10.352, 8.551, 13.039], [5.104, 2.772, 8.857], [5.339, 7.817, 10.891], [5.697, 9.625, 5.678], [1.774, 3.389, 8.212], [0.184, 4.948, 11.862], [5.662, 4.224, 6.743], [4.329, 2.256, 11.236], [3.788, 7.325, 8.511], [6.293, 8.928, 10.144], [5.233, 4.948, 25.896], [8.733, 10.201, 25.915], [6.982, 2.284, 24.8], [8.733, 1.169, 24.522], [9.939, 10.788, 19.102], [9.334, 4.879, 19.159], [6.984, 8.906, 26.284], [5.234, 3.695, 24.312], [8.736, 8.95, 24.329], [7.002, 8.084, 22.772], [1.747, 5.47, 19.85], [6.98, 6.096, 26.329], [6.979, 0.85, 26.336], [3.49, 4.823, 22.008], [6.677, 2.338, 22.656], [8.987, 4.653, 21.056], [7.175, 1.285, 21.111], [5.15, 8.674, 22.163], [6.604, 3.781, 18.179], [5.233, 1.168, 24.514], [5.113, 3.745, 22.162], [5.281, 2.486, 18.468], [5.232, 10.202, 25.911], [1.732, 1.169, 24.515], [1.732, 4.95, 25.902], [8.722, 8.56, 21.932], [5.235, 8.948, 24.328], [3.361, 9.032, 18.563], [8.731, 4.948, 25.9], [4.057, 4.318, 18.83], [3.482, 0.852, 26.332], [8.366, 8.833, 19.791], [1.332, 9.304, 18.092], [8.739, 2.634, 20.688], [3.484, 7.538, 24.809], [10.479, 3.656, 26.275], [8.86, 10.65, 21.691], [10.79, 8.173, 20.184], [1.76, 3.884, 22.224], [1.87, 8.703, 22.091], [10.486, 8.908, 26.285], [6.887, 9.607, 18.759], [3.65, 10.206, 22.19], [2.987, 6.522, 12.569], [8.733, 6.424, 24.516], [10.482, 2.287, 24.804], [3.448, 7.675, 22.745], [10.484, 7.539, 24.81], [3.484, 6.097, 26.33], [3.123, 6.964, 17.926], [10.719, 2.35, 22.707], [1.773, 4.611, 17.271], [3.466, 2.351, 22.612], [3.484, 3.657, 26.267], [1.728, 3.696, 24.318], [10.484, 0.852, 26.336], [3.483, 2.285, 24.798], [8.732, 3.696, 24.315], [10.662, 4.973, 21.919], [10.482, 6.097, 26.33], [1.734, 6.421, 24.516], [8.736, 0.938, 15.279], [1.733, 8.947, 24.328], [7.99, 5.076, 17.78], [1.733, 10.203, 25.911], [6.983, 7.539, 24.808], [6.981, 3.654, 26.269], [10.385, 1.432, 21.06], [6.954, 6.347, 18.89], [5.013, 2.411, 20.552], [5.234, 6.421, 24.511], [3.483, 8.909, 26.282], [8.119, 8.097, 15.673], [3.792, 2.413, 16.977], [4.64, 0.177, 12.657], [3.636, 0.541, 19.334], [1.39, 10.57, 21.33], [7.496, 9.356, 16.844], [2.625, 1.481, 14.575], [8.244, 6.6, 21.154], [5.855, 9.626, 13.569], [1.132, 1.515, 16.867], [6.182, 10.045, 21.052], [3.211, 5.181, 14.516], [5.197, 4.88, 12.75], [10.268, 9.082, 18.825], [2.669, 1.288, 16.245], [7.263, 10.339, 13.089], [1.712, 2.477, 20.616], [2.69, 5.349, 18.462], [7.659, 2.219, 15.474], [6.716, 8.138, 14.387], [5.492, 7.21, 20.872], [8.464, 3.557, 16.254], [2.344, 6.898, 14.389], [6.622, 4.782, 21.153], [7.087, 2.687, 13.965], [10.502, 7.973, 22.636], [1.402, 8.154, 13.412], [9.607, 8.132, 17.52], [5.247, 8.735, 18.392], [7.994, 6.376, 16.194], [3.146, 1.104, 21.055], [2.846, 8.474, 20.33], [3.423, 7.884, 15.219], [5.409, 10.229, 15.055]]}, "run_times": ["melt and quench of 2 cells with the learned potential PET-MAD, 64 runs (178 atoms): 2,289 to 5,426 s each on 4 vCPUs (AMD EPYC, Intel Xeon).", "r²SCAN relaxation, 127 runs (178 atoms): 216 to 880 s each on 16 vCPUs (AMD EPYC, Intel Xeon).", "HSE06 single point, 4 runs (178 atoms): 954 to 1,669 s each on 16 vCPUs (AMD EPYC, Intel Xeon)."]}